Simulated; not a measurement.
{"formula": "BiSbTe3", "space_group": "R3m", "property": "point defect", "of": {"defect": "interstitial H"}, "method": {"name": "HSE06 supercell at one k-point, with the atoms held where r²SCAN+rVV10 left them after a search in PBEsol, and corrected for its size", "program": "VASP 6.6.1, with our DFT code for the band gap and the permittivities, and pydefect 0.10.1 for the correction", "known_error": "Hydrogen's levels were 0.09 eV from measured ones on average in eight semiconductors."}, "notes": ["Charges from +1 to −1 were calculated, in a supercell of 50 atoms whose images lie 11.5 Å apart. There, at one mean-value k-point, away from Γ, VASP relaxed eleven defect structures with PBEsol, and then, with r²SCAN+rVV10, the best at each charge that the defect held. A relaxation stops, often at its first step in the second functional, once it is predicted to gain under 4 meV more in the first or 8 meV in the second, and that gain is counted. One that runs out of steps may have up to 50 meV left. The size correction (after Kumagai and Oba) uses a static permittivity of 23 to 150 by axis, from our DFT code's perturbation theory with r²SCAN. That functional gives this crystal a direct gap of only 0.51 eV, so the permittivity is a rough one, from a coarse k-mesh that avoids the points of high symmetry.", "Only its likeliest places were calculated, so a lower one may have been missed. Only the nearest neighbours are listed, so longer bonds may be left out.", "A shallow level's depth isn't the hybrid's own, since the model takes its mass and permittivity from the study in r²SCAN.", "The remaining notes are on the crystal's structure and ground state.", "Without spin–orbit coupling, the gap in r²SCAN+rVV10 of a compound of Pb, Bi or Po can be far wider than the real one, as it is in PbTe and Bi₂Te₃.", "With spin–orbit coupling a gap in r²SCAN+rVV10 is usually too narrow, so it needn't be nearer the real one than the gap without."], "structure": {"cell": {"a": 4.338, "c": 31.251}, "sites": [["Bi", "3a", 0, 0, 0], ["Sb", "3a", 0, 0, 0.2046], ["Te", "3a", 0, 0, 0.3893], ["Te", "3a", 0, 0, 0.6006], ["Te", "3a", 0, 0, 0.8181]], "relaxed_in": "r²SCAN+rVV10", "starting_structure": "a calculated one from the Materials Project"}, "values": {"host_band_gap_eV": 0.64, "stable_charges": [1, 0], "transition_levels": [{"charges": "+1/0", "above_valence_band_eV": 0.64, "below_conduction_band_eV": 0.0, "kind": "shallow donor"}]}, "ground_state": {"method": "r²SCAN+rVV10", "program": "our DFT code", "energy_above_hull_meV_per_atom": 2, "magnetic_order": "none"}, "notes_on_the_results": {"notes": ["VASP then ran HSE06 on two of the defect's structures and on the perfect cell, with the atoms held. Those are the states that were stable in r²SCAN or might become so, and the hybrid hasn't tested any other charge. The valence-band top is the perfect cell's highest level, moved by r²SCAN's step from its k-point to the true top, and the gap of 0.6 eV is HSE06's by our DFT code. Spin–orbit coupling is left out, and may narrow that gap by up to about 1 eV.", "As the Fermi level rises through the gap, the defect's charge goes from +1 to 0. (+1/0) is shallow: no deeper state of its electron was found, and a hydrogen-like model with a calculated band mass of 0.19 free-electron masses binds it by under 0.01 eV. No negative state was found to be stable in the gap (though the crossing (+1/−1) lies only 0.03 eV inside the conduction band).", "Counting from the valence-band top, the study from r²SCAN+rVV10's energies, in the same gap, has (+1/−1) at 0.61 eV.", "At a charge of +1, it has 2 Te at 1.83 to 2.12 Å."]}, "run_times": {"this_property": ["Our DFT code, r²SCAN single point, 2 runs (5 atoms): 9 s (64 k-points) and 10 s (338 k-points) on 4 vCPUs.", "Our DFT code, r²SCAN single point with band energies, 4 runs (5 atoms): from 8 s (144 k-points, bands at 14 k-points) to 15 s (144 k-points, bands at 88 k-points) on 4 vCPUs, summing to 39 s.", "Our DFT code, HSE06 single point with band energies (5 atoms, 100 k-points, bands at 9 k-points): 97 s on 16 vCPUs (AMD EPYC).", "Our DFT code, r²SCAN DFPT permittivity and Born charges with their ground state (5 atoms, 50 k-points): 2.5 min on 4 vCPUs (AMD EPYC).", "Our DFT code, r²SCAN DFPT Γ-point phonons with their ground state (5 atoms, 50 k-points): 6.8 min on 4 vCPUs (Intel Xeon 6975P-C).", "pydefect, finite-size charge corrections, 13 runs: 2 to 3 s each on 4 vCPUs, summing to 33 s.", "Its runs, timed or not, include those on the perfect crystal, and the semilocal search for the defect's structures."]}}